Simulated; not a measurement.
{"formula": "Rb2Li2HfS4", "space_group": "C2/m", "property": "refractive index and optical absorption", "method": {"name": "r²SCAN by independent particles, moved to HSE06's gap, without excitons, local fields, phonons or spin–orbit coupling", "program": "dft", "known_error": "In our tests on 54 crystals with direct gaps over 1.2 eV, it missed the refractive index measured below the gap by 3% on average, while Abbe numbers were about a quarter too high, and absorption near the edge was often only half the measured."}, "notes": ["The onsets share the error of HSE06's gap. In our tests on 150 semiconductors to which it gave 1 to 4 eV, HSE06 missed the measured gap by 0.3 eV on average, and was up to about 1 eV too narrow in ionic ones.", "The remaining notes are on the crystal's structure and ground state.", "The gap in r²SCAN is typically 20 to 30% too narrow, by our tests."], "structure": {"cell": {"a": 14.504, "b": 3.902, "c": 7.621, "beta": 109.28}, "sites": [["Rb", "4i", 0.1378, 0, 0.5607], ["Li", "4i", 0.3199, 0, 0.0172], ["Hf", "2a", 0, 0, 0], ["S", "4i", 0.1856, 0, 0.1572], ["S", "4i", 0.4847, 0, 0.217]], "relaxed_in": "r²SCAN", "starting_structure": "a calculated one from the Alexandria database"}, "values": {"refractive_index_at_long_wavelengths": 2.18, "electronic_permittivity": 4.75, "refractive_index_at_589_nm": 2.31, "refractive_index_at_589_nm_by_polarisation": {"along c": 2.2, "perpendicular to the bc plane": 2.33, "along b": 2.4}, "birefringence_at_long_wavelengths": 0.126, "birefringence_at_589_nm": 0.2, "abbe_number": null, "onset_of_direct_absorption_at_1_per_μm_eV": 2.54, "onset_above_band_gap_eV": 0.08, "onset_of_direct_absorption_at_10_per_μm_eV": 3.86, "direct_absorption_at_589_nm_per_μm": 0, "efficiency_of_an_ideal_solar_cell_0.5_μm_thick_by_direct_absorption_percent": 11.2}, "ground_state": {"method": "r²SCAN", "program": "dft", "energy_above_hull_meV_per_atom": 9, "magnetic_order": "none"}, "notes_on_the_results": {"notes": ["Every transition is moved up by 0.58 eV, which makes the least direct gap 2.46 eV, as in HSE06. That is also its band gap.", "The transition across r²SCAN's least direct gap, at Γ, is weak: its Kane energy 2|p|²/m is 0.42 eV, as a mean over polarisations. The first transition at that point whose mean Kane energy is 1 eV or more lies 1.24 eV higher.", "Some polarisation reaches 1 per μm at 2.47 eV, and at 3.86 eV all of them do, a spread of 1.39 eV. The first polarisation lies along b and the last perpendicular to the bc plane, 90° apart.", "Up to 9 eV, the mean ε₂, smoothed by 0.1 eV, has peaks of 0.68 at 2.9 eV, 7.6 at 4.3 eV and 6.1 at 7.4 eV.", "The mean index rises by 0.1606 from 656 to 486 nm, for an Abbe number of 8.2, which doesn't count, since the crystal absorbs at or near those wavelengths.", "Sunlight (AM1.5G) offers 6.8 mA/cm² above the band gap of 2.46 eV, of which a film 500 nm thick on a mirror, with no reflection at its front, absorbs 5.6. With only the radiative loss of a perfect absorber with that gap, a film's efficiency would be 11.2%."]}, "run_times": {"this_property": ["HSE06 single point with band energies (9 atoms, 60 k-points, bands at 2 k-points): 18 s on 16 vCPUs (Intel Xeon).", "r²SCAN single point with independent-particle optics (9 atoms, 96 k-points, 48-point k-mesh for the optics, 81 bands, k·p interpolation between the k-points): 45 s on 4 vCPUs (AMD EPYC).", "r²SCAN single point with independent-particle optics (9 atoms, 96 k-points, 1 k-point for the optics, 21 empty bands): 12 s on 4 vCPUs (AMD EPYC).", "Together these used 8.6 vCPU-minutes."]}}